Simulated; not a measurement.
{"formula": "Ag2Te2S", "space_group": "C2/m", "property": "optical response and colour of a metal", "method": {"name": "r²SCAN+rVV10", "program": "dft", "known_error": "In our tests on 21 metals, its reflectance near 633 nm missed the measured one by 4 percentage points in the median, but by 19 to 28 in copper, TiN and AuAl₂, and in an earlier test by 38 in VN."}, "notes": ["The spectrum is that of independent particles, without local fields or spin–orbit coupling. The free electrons' damping isn't calculated, but taken as 0.1 eV. The transitions between bands are smeared by 0.1 eV, and their lifetimes, which would smooth peaks and dips, are left out.", "r²SCAN+rVV10 puts the filled d bands of Ag too high, so any transitions from them begin too low, in a true metal by some tenths of an eV.", "The lowest plasmon is taken as the first energy at which ε₁ rises through zero with an ε₂ under 2, or under 5 if that zero is sharp. The strongest peak of energy loss can lie far higher. Over 8 eV ε₁ often grazes zero, so the plasmon can be many eV wide, and another zero could have counted. Its energy hasn't been tested against measurement."], "values": {"unscreened_plasma_energy_of_free_electrons_eV": 3.25, "least_unscreened_plasma_energy_over_polarisations_eV": 2.65, "polarisation_of_plasmon_and_onset": "in the direction in which the crystal conducts best", "lowest_plasmon_eV": 15.16, "interband_onset_eV": null, "reflectance_percent": {"450 nm": 26, "550 nm": 22, "633 nm": 27, "650 nm": 28}, "permittivity_at_633_nm": {"ε1": 3.6, "ε2": 7.2}, "dip_in_reflectance": {"wavelength_nm": 530, "reflectance_percent": 22}, "interband_ε2": {"0.5 eV": 22, "0.75 eV": 8.8, "1 eV": 6.4, "1.25 eV": 7.0, "1.5 eV": 7.9, "2 eV": 6.9, "3 eV": 7.2, "5 eV": 6.6}, "colour_CIELAB": {"L*": 55, "a*": 6, "b*": -4, "C*": 7}, "sunlight_absorbed_by_an_opaque_piece_percent": 60, "daylight_through_a_10_nm_film_percent": 65, "width_of_hyperbolic_range_eV": 0.0, "absorption_of_a_small_sphere_in_water_um2_per_um3": {"400 to 700 nm": 13, "700 to 1350 nm": 17}, "mean_interband_ε2_from_800_to_2500_nm": 8.9}, "structure": {"cell": {"a": 17.486, "b": 4.257, "c": 7.186, "beta": 90.81}, "sites": [["Ag", "4i", 0.0667, 0, 0.1145], ["Ag", "4i", 0.3352, 0, 0.3199], ["Te", "4i", 0.0525, 0, 0.6458], ["Te", "4i", 0.2753, 0, 0.6987], ["S", "4i", 0.3653, 0, 0.9591]], "relaxed_in": "r²SCAN+rVV10", "starting_structure": "a calculated one from the Alexandria database"}, "ground_state": {"method": "r²SCAN+rVV10", "program": "dft", "energy_above_hull_meV_per_atom": 72, "magnetic_order": "none"}, "notes_on_the_results": {"notes": ["The DFT code found the electrons' ground state again for the spectrum, with its own PAW datasets, at the structure that an earlier build had relaxed. The spectrum's ε₁ includes, at each photon energy, the part from the empty bands above those that are summed, and from the atoms' cores where their datasets allow that.", "A reflectance is a flat surface's at normal incidence, and the colour is that of its mirror reflection in daylight. They and ε are means over polarisations. The film is free-standing, and the sunlight is AM1.5G. The sphere is far smaller than the wavelength, and a value for a range is a mean over photon energy. The dip is the lowest clear local minimum from 390 to 750 nm, and its place is only rough.", "The crystal is so anisotropic that the film is calculated from the whole tensor of ε, and not from its mean. The film's value is the daylight that passes through flat grains which are much wider than the wavelength, averaged over all their orientations, for unpolarised light that falls face on. A single crystal 10 nm thick would pass 53 to 77%, depending on its orientation. A film whose grains are far smaller than its thickness would pass 61%, by Bruggeman's effective medium. We haven't tested either model of the grains against a measured film, and grains of a size between them can give a value outside both.", "The free electrons' plasma energy is 3.25 eV (3.9 along b, 3.1 at 29° from c and 2.7 at 30° from a). The plasmon is given for light polarised in the direction in which the crystal conducts best. That polarisation's ε₁ first rises through zero at 1.84 eV, but with an ε₂ of 3.2 that is too damped to count as a plasmon. With such a loss a zero counts only if its width is under a fifth of its energy, and this one's width is 1.40 eV. The lowest zero that is sharp, or has little loss, is the plasmon at 15.16 eV.", "Up to 8 eV, the mean ε₂ of the transitions between bands has local peaks of 8.1 at 1.6 eV, 7.5 at 3.1 eV and 7.6 at 4.2 eV. For light polarised in the direction in which the crystal conducts best, the ε₂ of the transitions between bands is already over 1 at 0.3 eV, the lowest energy that is looked at, so no onset is given. A clear window, in which it stays under 1 just above the plasmon, is looked for only where the plasmon lies under 5 eV.", "At 633 nm, by axis, ε is 0.59 + 2.8i along b, 1.4 + 3.0i at 34° from a and 8.9 + 16i at 35° from c. Depending on the polarisation, the reflectance runs from 16 to 44%, a contrast of 28 points.", "Between 0.5 and 5 eV, a small sphere of it in water absorbs with its most prominent peak at 1.72 eV, where its cross-section for each volume is 21 μm² per μm³ and ε is −0.51 + 3.5i for the polarisation that absorbs most. By 5 eV that cross-section has risen further, to 48. The sphere's plasmon needs ε₁ near −3.5 and a small ε₂.", "From 3.17 eV to 7.65 eV, ε₁ is negative for one polarisation and positive for another, and that is the widest of several such stretches. But to count as hyperbolic it has to be larger in size than ε₂ in both, and no such range is 0.05 eV wide. Within that stretch it comes nearest at 5.80 eV, where ε is −2.9 + 5.5i at 45° from a and 3.8 + 7.2i along b."]}, "run_times": {"this_property": ["r²SCAN+rVV10 single point with independent-particle optics (10 atoms, 240 k-points, 75 empty bands, k·p interpolation between 120 of the k-points): 70 s on 16 vCPUs (Intel Xeon)."]}}